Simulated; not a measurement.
{"formula": "LaFeSiN", "space_group": "P4/nmm", "property": "optical response and colour of a metal", "method": {"name": "r²SCAN", "program": "dft", "known_error": "In our tests on 21 metals, its reflectance near 633 nm missed the measured one by 4 percentage points in the median, but by 19 to 28 in copper, TiN and AuAl₂, and in an earlier test by 38 in VN."}, "notes": ["The spectrum is that of independent particles, without local fields or spin–orbit coupling. The free electrons' damping isn't calculated, but taken as 0.1 eV. The transitions between bands are smeared by 0.1 eV, and their lifetimes, which would smooth peaks and dips, are left out.", "A reflectance is a flat surface's at normal incidence, and the colour is that of its mirror reflection in daylight. They and ε are means over polarisations. The film is free-standing and has that mean ε, and the sunlight is AM1.5G. The sphere is far smaller than the wavelength, and a value for a range is a mean over photon energy.", "These are the figures of the magnetic order that is given, and can change much with that order. The plasma energy and colour can be far off if the moments are false. r²SCAN misplaces the f levels of La, so the transitions from or to them are unreliable.", "The lowest plasmon is taken as the first energy at which ε₁ rises through zero with an ε₂ under 2, or under 5 if that zero is sharp. The strongest peak of energy loss can lie far higher. Over 8 eV ε₁ often grazes zero, so the plasmon can be many eV wide, and another zero could have counted. Its energy hasn't been tested against measurement.", "The remaining notes are on the crystal's structure and ground state.", "r²SCAN can give a metal moments that are too large, or that the real one lacks, and can choose the wrong order."], "structure": {"origin_choice": 2, "cell": {"a": 3.797, "c": 8.634}, "sites": [["La", "2c", 0.25, 0.25, 0.3436], ["Fe", "2a", 0.75, 0.25, 0], ["Si", "2c", 0.25, 0.25, 0.839], ["N", "2c", 0.25, 0.25, 0.6336]], "relaxed_in": "r²SCAN", "starting_structure": "a guess, made by putting other elements into another crystal's structure, and relaxing or resizing it with learned potentials"}, "values": {"unscreened_plasma_energy_of_free_electrons_eV": 2.88, "least_unscreened_plasma_energy_over_polarisations_eV": 2.51, "polarisation_of_plasmon_and_onset": "across c", "lowest_plasmon_eV": 14.55, "interband_onset_eV": null, "reflectance_percent": {"450 nm": 37, "550 nm": 38, "633 nm": 38, "650 nm": 38}, "permittivity_at_633_nm": {"ε1": 7.6, "ε2": 10}, "interband_ε2": {"0.5 eV": 23, "0.75 eV": 13, "1 eV": 9.4, "1.25 eV": 8.8, "1.5 eV": 9.6, "2 eV": 10, "3 eV": 10, "5 eV": 6.4}, "colour_CIELAB": {"L*": 68, "a*": 1, "b*": 1, "C*": 2}, "sunlight_absorbed_by_an_opaque_piece_percent": 60, "daylight_through_a_10_nm_film_percent": 37, "width_of_hyperbolic_range_eV": 0.0, "absorption_of_a_small_sphere_in_water_um2_per_um3": {"400 to 700 nm": 15, "700 to 1350 nm": 7.4}, "mean_interband_ε2_from_800_to_2500_nm": 12}, "ground_state": {"method": "r²SCAN", "program": "dft", "energy_above_hull_meV_per_atom": 0, "magnetic_order": "ferromagnetic"}, "notes_on_the_results": {"notes": ["The free electrons' plasma energy is 2.88 eV (3.0 across c and 2.5 along c). The plasmon is given for light polarised across c, where the crystal conducts best. That polarisation's ε₁ first rises through zero at 0.97 eV, but with an ε₂ of 12 that is too damped to count as a plasmon. The lowest zero that is sharp, or has little loss, is the plasmon at 14.55 eV.", "Up to 8 eV, the mean ε₂ of the transitions between bands has local peaks of 11 at 2.3 eV and 8.1 at 6.8 eV. For light polarised across c, the ε₂ of the transitions between bands is already over 1 at 0.3 eV, the lowest energy that is looked at, so no onset is given. A clear window, in which it stays under 1 just above the plasmon, is looked for only where the plasmon lies under 5 eV.", "Between 0.5 and 5 eV, a small sphere of it in water absorbs with its most prominent peak at 0.98 eV, where its cross-section for each volume is 7.9 μm² per μm³ and ε is 0.24 + 12i for the polarisation that absorbs most. By 5 eV that cross-section has risen further, to 39. The sphere's plasmon needs ε₁ near −3.5 and a small ε₂.", "From 7.36 eV to 7.51 eV, ε₁ is negative for one polarisation and positive for another, and that is the widest of several such stretches. But to count as hyperbolic it has to be larger in size than ε₂ in both, and no such range is 0.05 eV wide. Within that stretch it comes nearest at 7.47 eV, where ε is 0.33 + 5.9i across c and −0.32 + 4.8i along c."]}, "run_times": {"this_property": ["r²SCAN single point with independent-particle optics (8 atoms, 648 k-points, 324-point k-mesh for the optics, 113 bands, k·p interpolation between the k-points, spin-polarised): 90 s on 4 vCPUs (AMD EPYC)."]}}